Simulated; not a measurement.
{"property": "hyperfine couplings of a paramagnetic defect, as ESR and ENDOR would see them", "host": "Hf₀.₅Zr₀.₅O₂ in hafnia's polar orthorhombic form, with Hf and Zr in alternate (001) planes", "formula": "HfZrO4", "defect": "C on a site of O next to Y on a site of Zr", "symbol": "C_O–Y_Zr", "charge": 0, "spin_S": "1/2", "lies_on": "site 2 of O's 4 kinds (2 Hf and 1 Zr at a mean 2.11 Å in the crystal)", "method": "Every coupling is calculated by DFT, and not measured, in the plane-wave PAW program VASP 6.6.1 (a patched build), with the tensors as in Szász, Hornos, Marsman and Gali (Phys. Rev. B 88, 075202). Each is under its method's name: the screened hybrid HSE06; DD-PBE0, an unscreened hybrid with a share of 1/ε∞ = 0.205 of exact exchange (with ε∞ from r²SCAN in our DFT code); the meta-GGA r²SCAN; or the GGA PBEsol. With less exact exchange a trapped carrier tends to spread further. The cell has 144 sites, on r²SCAN's lattice from our DFT code, with the Γ point alone, a cutoff of 400 eV and the PAW files C, Hf_sv, O, Y_sv and Zr_sv_GW. The starting structure and the spin came from an earlier search over sites, shapes and spins, in r²SCAN and HSE06 in our DFT code. HSE06 relaxed it at that spin, aiming at forces under 0.05 eV/Å. Each method was then made self-consistent at that one structure and spin, from HSE06's orbitals. The contact term includes VASP's perturbative term for the core's polarisation at C and O, which VASP finds with a GGA's potential in every method. It leaves out the frozen core's polarisation at Hf, Y and Zr. No quadrupole coupling is given for Hf, as the field gradient there depends too much on the PAW file or on spin–orbit coupling. The calculation is scalar-relativistic, with no spin–orbit coupling, and so has no g shift and no orbital term. It has no vibrations either. Nuclear spins, moments and abundances are from EasySpin's table, after Stone (IAEA INDC(NDS)-0658 and 0650).", "lab_check": "For nuclei other than transition-metal guests' own, the method passed its check against 73 measured couplings of 45 centres: HSE06's median error in a coupling's size was 7%, with 65 within 30%. DD-PBE0's was 7%, r²SCAN's 10% and PBEsol's 19%. HSE06's median error in 16 measured quadrupole couplings' sizes was 8%, and 58 of 71 centres had the point group of their source's model. Signs weren't checked, and many of the measured values were read from abstracts or from others' tables. Another 8 measured centres have no finished calculation.", "known_error": "In tests in HSE06 on a few centres, the largest coupling of the atom with the most spin changed by up to 7% in a cell twice as large (5 centres, in SiC, AlN, Si₃N₄ and HfO₂), by up to 3% with a higher cutoff and finer grids (9 centres), and by under 1% when relaxed further (10). In the first two of those tests, weaker couplings changed by up to 11% and 6%. All of those were at the Γ point. For five more centres in smaller cells of InGaZnO₄, In₂O₃ and ZnO, three of them at a mean-value point, the higher cutoff and finer grids changed none by over 4%. In narrower gaps the spin reaches further, and the errors are larger: for Se⁺ in Si, in PBEsol, 512 sites on a mesh changed the nearest Si's coupling by about 20%, and a weaker one by over a factor of two. Each PAW file was tested on a few small radicals or free ions, against all-electron X2C in PySCF in the same functional, with the coupling's operator by our own code. Each isotope below has VASP's error in a for the worst test with s-like spin, and for the worst with pure p or d spin, whose a comes from polarisation alone, where there was such a test. Those errors are percentages of the all-electron HSE06 value, and a positive one lies on the side away from zero. With p or d spin, much of r²SCAN's and PBEsol's difference from HSE06 in a is this error in the core's treatment, so b and the atoms' spins compare the functionals more fairly. The field gradients weren't tested in that way. Quadrupole couplings of B, Zn, Ga, Ge and In may be somewhat off. Searching 61 defects again, with three times the random moves, found a lower state at 7 of their 183 stable charges (4%).", "definitions": "Couplings are for H = S·A·I, with the state's whole spin S, and include the sign of the isotope's magnetic moment. The isotropic part a is the contact term. The axial part b is half of the dipolar principal value of largest size, so an axial tensor has a + 2b along its axis and a − b across it. At g = 2, 28.0 MHz splits a line by 1 mT. Vzz is the electric field gradient's principal value of largest size, and η is |Vxx − Vyy|/|Vzz|. In the methods other than HSE06, b and Vzz are from the principal values whose axes lie nearest to HSE06's. An atom's spin is the net spin, in electrons, of all the space that is nearer to it than to any other atom, so a vacancy's is shared among its neighbours. The parts by angular momentum are those within its PAW sphere, which misses much of a diffuse orbital and can take in some of a neighbour's. Places are in Å from the defect's middle. They and the axes are in the Cartesian frame of the primitive cell below. A small v is a vacancy.", "notes": ["In the search this charge was never the lowest, at any Fermi level in the gap, so it would be seen only out of equilibrium, as after light or irradiation.", "A small a of Zr is rough, and wasn't used in finding the point group. The couplings were calculated with VASP's fine grid doubled. "], "structure_in_HSE06": {"in_words": "One C lies 0.68 Å from a 3-fold site of O, with 1 O at 1.42 Å, 2 Hf at 2.17 to 2.21 Å, 1 Y at 2.52 Å and 1 Zr at 2.73 Å. One Y lies on a 7-fold site of Zr, with 7 O at 2.16 to 2.99 Å and 1 C at 2.52 Å. Those two atoms are 2.52 Å apart. Of the host's other atoms, these have drawn apart: Hf–O from 2.14 to 2.88 Å.", "atoms_as_element_x_y_z_spin": ["C -0.59 -0.65 0.90 0.64", "Y 0.59 0.65 -0.90 0.05", "O -1.99 -0.90 0.85 0.13", "O 1.49 -1.11 -1.75 0.00", "Hf -1.75 1.00 1.70 -0.01", "Hf 0.93 -2.10 1.61 0.06", "O 2.01 1.75 0.41 0.00", "O -1.22 -0.39 -1.82 0.02", "O -0.55 2.11 -2.25 0.00", "O -0.66 2.17 0.40 0.01", "O 2.21 1.76 -2.24 0.01", "O -0.72 -3.19 0.30 0.00", "Zr -1.96 -2.06 -1.00 0.01", "O -1.26 -0.21 3.53 0.02"]}, "spin_on_all_atoms_by_element": {"HSE06": {"C": 0.64, "Hf": 0.06, "O": 0.23, "Y": 0.05, "Zr": 0.02}, "DD-PBE0": {"C": 0.64, "Hf": 0.06, "O": 0.23, "Y": 0.05, "Zr": 0.02}, "r²SCAN": {"C": 0.64, "Hf": 0.06, "O": 0.23, "Y": 0.05, "Zr": 0.02}, "PBEsol": {"C": 0.59, "Hf": 0.07, "O": 0.26, "Y": 0.05, "Zr": 0.02}}, "isotopes": {"¹³C": {"I": "1/2", "γ/2π_MHz/T": 10.708, "natural_abundance_percent": 1.07, "tests_on_radicals": {"with s-like spin": {"all_electron_a_in_HSE06_MHz": 288, "VASP's_error_percent": {"HSE06": 1, "r²SCAN": 9, "PBEsol": 5}}, "with pure p spin": {"all_electron_a_in_HSE06_MHz": 83.2, "VASP's_error_percent": {"HSE06": 5, "r²SCAN": 40, "PBEsol": 19}}, "VASP's_error_in_b_in_HSE06_percent": 3}}, "⁸⁹Y": {"I": "1/2", "γ/2π_MHz/T": -2.095, "natural_abundance_percent": 100.0, "tests_on_radicals": {"with pure d spin": "none", "with s-like spin": {"all_electron_a_in_HSE06_MHz": -782, "VASP's_error_percent": {"HSE06": 3, "r²SCAN": 4, "PBEsol": 3}}, "VASP's_error_in_b_in_HSE06_percent": 8}}, "¹⁷⁷Hf": {"I": "7/2", "γ/2π_MHz/T": 1.728, "Q_barn": 3.37, "natural_abundance_percent": 18.6, "tests_on_radicals": {"with pure d spin": "none", "with s-like spin": {"all_electron_a_in_HSE06_MHz": 511, "VASP's_error_percent": {"HSE06": 10, "r²SCAN": 10, "PBEsol": 12}}, "VASP's_error_in_b_in_HSE06_percent": -7}}, "¹⁷O": {"I": "5/2", "γ/2π_MHz/T": -5.774, "Q_barn": -0.0256, "natural_abundance_percent": 0.038, "tests_on_radicals": {"with s-like spin": {"all_electron_a_in_HSE06_MHz": -275, "VASP's_error_percent": {"HSE06": 3, "r²SCAN": 15, "PBEsol": 6}}, "with pure p spin": {"all_electron_a_in_HSE06_MHz": -58.8, "VASP's_error_percent": {"HSE06": 5, "r²SCAN": 69, "PBEsol": 19}}, "VASP's_error_in_b_in_HSE06_percent": 2}}, "⁹¹Zr": {"I": "5/2", "γ/2π_MHz/T": -3.975, "Q_barn": -0.176, "natural_abundance_percent": 11.22, "tests_on_radicals": {"with pure d spin": {"all_electron_a_in_HSE06_MHz": 241, "VASP's_error_percent": {"HSE06": 16, "r²SCAN": 58}}, "with s-like spin": {"all_electron_a_in_HSE06_MHz": -255, "VASP's_error_percent": {"HSE06": -12, "r²SCAN": -9, "PBEsol": -10}}, "VASP's_error_in_b_in_HSE06_percent": 0}}}, "about_the_shells": "No symmetry was imposed on the runs. The approximate point group has those of the crystal's operations that keep the nearby atoms within 0.07 Å (0.2 Å in a flexible network, if its bonds match), and the main spins and their couplings within 15%, in HSE06 or on a mesh if one was run. Spins and tensors are averaged over it, since the supercell and its k-point often have less symmetry than the defect. Where they split like nuclei by more than that, the group found is too low. A shell is the nuclei of one element that lie about as far from the defect's middle and whose principal values match within about 5% of the largest, by symmetry or by chance. Its values are their mean, and its place, neighbours and axis are those of one of them. Only the defect's own atoms, those with the most spin and the most strongly coupled are given, and none that lies nearly as close to the defect's image in the next cell. The values are for one frozen structure, whose spin can be gathered on fewer atoms than ESR finds. A real centre that hops or tunnels between like distortions shows their average, and one on another of the host's sites may differ.", "approximate_point_group": "C1", "shells": [{"nucleus": "¹³C", "count": 1, "role": "the defect's own and the one with the most spin in HSE06", "place_Å": "-0.59 -0.65 0.90", "neighbours": "1 O at 1.42 Å, 2 Hf at 2.17 to 2.21 Å, 1 Y at 2.52 Å and 1 Zr at 2.73 Å", "spin_on_each_atom": {"HSE06": 0.642, "DD-PBE0": 0.635, "r²SCAN": 0.638, "PBEsol": 0.589}, "spin_in_its_sphere_in_HSE06": {"s": 0.017, "p": 0.318}, "isotropic_a_MHz": {"HSE06": 45.4, "DD-PBE0": 42.6, "r²SCAN": 103, "PBEsol": 35.2}, "core's_part_of_a_in_HSE06_MHz": -67.5, "axial_b_MHz": {"HSE06": 59.8, "DD-PBE0": 59.4, "r²SCAN": 62.2, "PBEsol": 54.0}, "principal_values_in_HSE06_MHz": [165, -17.3, -11.7], "axis_of_b_in_HSE06": "0.03 -0.40 0.92"}, {"nucleus": "⁸⁹Y", "count": 1, "role": "the defect's own", "place_Å": "0.59 0.65 -0.90", "from_the_nearest_atom_with_the_most_spin_Å": 2.52, "neighbours": "7 O at 2.16 to 2.99 Å and 1 C at 2.52 Å", "spin_on_each_atom": {"HSE06": 0.051, "DD-PBE0": 0.05, "r²SCAN": 0.049, "PBEsol": 0.05}, "spin_in_its_sphere_in_HSE06": {"s": 0.007, "p": 0.027, "d": 0.043, "f": 0.006}, "isotropic_a_MHz": {"HSE06": -39.0, "DD-PBE0": -38.7, "r²SCAN": -38.7, "PBEsol": -35.6}, "axial_b_MHz": {"HSE06": -4.5, "DD-PBE0": -4.5, "r²SCAN": -4.63, "PBEsol": -4.28}, "principal_values_in_HSE06_MHz": [-48.0, -34.7, -34.4], "axis_of_b_in_HSE06": "-0.45 -0.56 0.69"}, {"nucleus": "¹⁷⁷Hf", "count": 1, "place_Å": "0.93 -2.10 1.61", "from_the_nearest_atom_with_the_most_spin_Å": 2.21, "neighbours": "6 O at 2.09 to 2.38 Å and 1 C at 2.21 Å", "spin_on_each_atom": {"HSE06": 0.064, "DD-PBE0": 0.064, "r²SCAN": 0.063, "PBEsol": 0.07}, "spin_in_its_sphere_in_HSE06": {"s": 0.002, "p": 0.005, "d": 0.049}, "isotropic_a_MHz": {"HSE06": 76.5, "DD-PBE0": 77.6, "r²SCAN": 74.8, "PBEsol": 82.4}, "axial_b_MHz": {"HSE06": 10.2, "DD-PBE0": 10.4, "r²SCAN": 10.3, "PBEsol": 10.9}, "principal_values_in_HSE06_MHz": [97.0, 66.8, 65.7], "axis_of_b_in_HSE06": "0.75 -0.64 -0.18"}, {"nucleus": "¹⁷O", "count": 1, "place_Å": "-1.99 -0.90 0.85", "from_the_nearest_atom_with_the_most_spin_Å": 1.42, "neighbours": "1 C at 1.42 Å, 2 Hf at 2.10 to 2.88 Å and 1 Zr at 2.19 Å", "spin_on_each_atom": {"HSE06": 0.133, "DD-PBE0": 0.134, "r²SCAN": 0.133, "PBEsol": 0.144}, "spin_in_its_sphere_in_HSE06": {"s": 0.002, "p": 0.1}, "isotropic_a_MHz": {"HSE06": -15.1, "DD-PBE0": -13.6, "r²SCAN": -26.6, "PBEsol": -6.22}, "core's_part_of_a_in_HSE06_MHz": 18.6, "axial_b_MHz": {"HSE06": -23.0, "DD-PBE0": -23.1, "r²SCAN": -21.8, "PBEsol": -23.4}, "principal_values_in_HSE06_MHz": [-61.0, 8.53, 7.11], "axis_of_b_in_HSE06": "-0.02 -0.48 0.88", "quadrupole_coupling_eQVzz/h_MHz": {"HSE06": -6.86, "DD-PBE0": -6.81, "r²SCAN": -6.91, "PBEsol": -6.31}, "η_in_HSE06": 0.39}, {"nucleus": "¹⁷O", "count": 1, "place_Å": "-1.26 -0.21 3.53", "from_the_nearest_atom_with_the_most_spin_Å": 2.75, "neighbours": "2 Zr at 2.03 to 2.11 Å and 1 Hf at 2.24 Å", "spin_on_each_atom": {"HSE06": 0.024, "DD-PBE0": 0.024, "r²SCAN": 0.024, "PBEsol": 0.025}, "spin_in_its_sphere_in_HSE06": {"s": 0.001, "p": 0.015}, "isotropic_a_MHz": {"HSE06": -9.29, "DD-PBE0": -8.99, "r²SCAN": -10.3, "PBEsol": -7.62}, "core's_part_of_a_in_HSE06_MHz": 2.53, "axial_b_MHz": {"HSE06": -3.38, "DD-PBE0": -3.39, "r²SCAN": -3.58, "PBEsol": -3.45}, "principal_values_in_HSE06_MHz": [-16.1, -5.98, -5.83], "axis_of_b_in_HSE06": "-0.54 0.27 0.80", "quadrupole_coupling_eQVzz/h_MHz": {"HSE06": 1.45, "DD-PBE0": 1.4, "r²SCAN": 1.29, "PBEsol": 1.19}, "η_in_HSE06": 0.62}, {"nucleus": "¹⁷⁷Hf", "count": 1, "place_Å": "-1.75 1.00 1.70", "from_the_nearest_atom_with_the_most_spin_Å": 2.17, "neighbours": "6 O at 2.05 to 2.24 Å and 1 C at 2.17 Å", "spin_on_each_atom": {"HSE06": -0.008, "DD-PBE0": -0.007, "r²SCAN": -0.009, "PBEsol": -0.005}, "spin_in_its_sphere_in_HSE06": {"p": -0.001, "d": -0.009}, "isotropic_a_MHz": {"HSE06": -14.2, "DD-PBE0": -13.8, "r²SCAN": -16.8, "PBEsol": -12.1}, "axial_b_MHz": {"HSE06": -0.62, "DD-PBE0": -0.6, "r²SCAN": -0.62, "PBEsol": -0.46}, "principal_values_in_HSE06_MHz": [-15.4, -13.6, -13.5], "axis_of_b_in_HSE06": "0.89 -0.21 -0.41"}, {"nucleus": "¹⁷O", "count": 1, "place_Å": "-1.22 -0.39 -1.82", "from_the_nearest_atom_with_the_most_spin_Å": 2.81, "neighbours": "1 Zr at 2.00 Å, 1 Hf at 2.05 Å and 1 Y at 2.28 Å", "spin_on_each_atom": {"HSE06": 0.019, "DD-PBE0": 0.019, "r²SCAN": 0.019, "PBEsol": 0.019}, "spin_in_its_sphere_in_HSE06": {"s": 0.001, "p": 0.009}, "isotropic_a_MHz": {"HSE06": -6.62, "DD-PBE0": -6.39, "r²SCAN": -7.7, "PBEsol": -4.82}, "core's_part_of_a_in_HSE06_MHz": 1.55, "axial_b_MHz": {"HSE06": -2.53, "DD-PBE0": -2.53, "r²SCAN": -2.66, "PBEsol": -2.48}, "principal_values_in_HSE06_MHz": [-11.7, -4.28, -3.89], "axis_of_b_in_HSE06": "0.51 -0.20 0.84", "quadrupole_coupling_eQVzz/h_MHz": {"HSE06": -1.19, "DD-PBE0": -1.16, "r²SCAN": -1.1, "PBEsol": -1.0}, "η_in_HSE06": 0.87}, {"nucleus": "⁹¹Zr", "count": 1, "place_Å": "-1.96 -2.05 -1.00", "from_the_nearest_atom_with_the_most_spin_Å": 2.73, "neighbours": "7 O at 2.00 to 2.27 Å and 1 C at 2.73 Å", "spin_on_each_atom": {"HSE06": 0.013, "DD-PBE0": 0.013, "r²SCAN": 0.013, "PBEsol": 0.016}, "spin_in_its_sphere_in_HSE06": {"d": 0.008}, "isotropic_a_MHz": {"HSE06": 5.21, "DD-PBE0": 4.79, "r²SCAN": 5.33, "PBEsol": 3.54}, "axial_b_MHz": {"HSE06": -1.04, "DD-PBE0": -1.03, "r²SCAN": -0.96, "PBEsol": -1.03}, "principal_values_in_HSE06_MHz": [6.57, 5.92, 3.14], "axis_of_b_in_HSE06": "0.88 -0.42 -0.21", "quadrupole_coupling_eQVzz/h_MHz": {"HSE06": 29.0, "DD-PBE0": 28.9, "r²SCAN": 28.2, "PBEsol": 28.5}, "η_in_HSE06": 0.58}], "agreement_between_methods": {"about": "Each is against HSE06. The overlap is 1 − Σ|s − s′|/Σ(|s| + |s′|) over all atoms, and is 1 where their spins are the same. The counts and the mean are over the shells above that have a principal value of 5 MHz or more in HSE06, and the mean is of the changes' sizes, in the principal value whose axis lies nearest to that of HSE06's largest. DD-PBE0 has nearly HSE06's share of exact exchange in this host, so their agreement is little test.", "DD-PBE0": {"overlap_of_the_atoms'_spins": 0.99, "shells_with_the_same_sign_of_a": "8 of 8", "same_strongest_shell": true, "mean_change_in_the_largest_principal_value_percent": 2}, "r²SCAN": {"overlap_of_the_atoms'_spins": 0.99, "shells_with_the_same_sign_of_a": "8 of 8", "same_strongest_shell": true, "mean_change_in_the_largest_principal_value_percent": 12}, "PBEsol": {"overlap_of_the_atoms'_spins": 0.95, "shells_with_the_same_sign_of_a": "8 of 8", "same_strongest_shell": true, "mean_change_in_the_largest_principal_value_percent": 13}}, "host_crystal": {"space_group": "Pc", "primitive_cell_Å": ["0.0000 5.0511 0.0000", "-0.0077 0.0000 5.0781", "5.2654 0.0000 -0.0080"], "supercell_matrix": [[-2, 1, -1], [1, -2, -1], [-1, -2, 1]], "nearest_image_Å": 12.5}, "run_times": ["a rough start in PBEsol or PBEsol+U, an HSE06 relaxation, and the couplings in HSE06 and then in the three other methods, in VASP (144 atoms): 15,720 s on 16 vCPUs (AMD EPYC)."]}